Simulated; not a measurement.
{"formula": "Fe(BF4)2", "space_group": "C2/m", "property": "Bader charges", "method": {"name": "r²SCAN+U+rVV10 (U = 2.5 eV on Fe), with Bader's analysis of the density", "program": "our DFT code", "known_error": "In our tests on over 100 crystals, our DFT code's and VASP's mean charges of an element differed by 0.01 e in the median, and by about 0.3 e at most, in perchlorates, where our DFT code's match a calculation with all the electrons."}, "notes": ["A Bader charge is not an oxidation state: in a salt it's usually smaller, and in an alloy it also counts how the atoms share the space.", "Our own script averages the atoms' charges, and gives any maximum of the density on a bond between two like atoms of a non-metal or metalloid to those atoms.", "The remaining notes are on the crystal's structure and ground state.", "In our tests on five chlorides and bromides, the gap in r²SCAN with a U was up to 1.5 eV too narrow. We have tested no fluoride, whose gap may be several eV too narrow.", "r²SCAN+U+rVV10 can choose the wrong magnetic order, or give one to a crystal that really has none."], "caution": "The crystal's structure or ground state is in some doubt; see the notes after the results.", "values": {"mean_charges_e": {"Fe": 1.65, "B": 2.52, "F": -0.84}, "mean_basin_volumes_Å3": {"Fe": 10.6, "B": 1.0, "F": 13.9}}, "structure": {"cell": {"a": 9.379, "b": 5.655, "c": 4.838, "beta": 103.61}, "sites": [["Fe", "2a", 0, 0, 0], ["B", "4i", 0.1982, 0, 0.6709], ["F", "4i", 0.1578, 0, 0.3658], ["F", "4i", 0.3454, 0, 0.7611], ["F", "8j", 0.1295, 0.1966, 0.7686]], "relaxed_in": "r²SCAN+U+rVV10 (U = 2.5 eV on Fe)", "starting_structure": "a calculated one from the Alexandria database"}, "ground_state": {"method": "r²SCAN+U+rVV10", "program": "our DFT code", "energy_above_hull_meV_per_atom": 27, "magnetic_order": "antiferromagnetic", "kind_of_order_is_decided_in_this_method": false}, "notes_on_the_results": {"notes": ["The remaining notes are on the crystal's structure and ground state.", "The magnetic order is undecided, since the lowest states are too close to rank with confidence.", "The gap depends on the order: in r²SCAN+U+rVV10 and on the same k-points, another state, with a net moment of 4.0 μB per formula unit, has a gap that is 0.06 eV narrower."]}, "run_times": {"this_property": ["Our DFT code, r²SCAN+U+rVV10 single point with Bader charges (22 atoms, 192 k-points, spin-polarised): 54 s on 16 vCPUs (AMD EPYC)."]}}